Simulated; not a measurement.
{"formula": "Sr2SmSbO6", "space_group": "P2_1/c", "property": "elastic stiffness", "method": {"name": "r²SCAN, from the stresses under strains of about 1% with the atoms relaxed, at 0 K", "program": "our DFT code", "known_error": "In our tests of r²SCAN on semiconductors and insulators without moments, the bulk modulus was typically 6% from the measured one (167 crystals), and the shear modulus 4%, mostly too high (57)."}, "notes": ["The constants are the independent ones, in Voigt's notation, with x along a and y in the plane of a and b.", "The first three moduli are a polycrystal's, as Hill's means of Reuss's and Voigt's bounds, and they give the sound speeds and the Debye temperature. The hydrostatic bulk modulus is a single crystal's, in the limit of zero pressure. The minimum conductivity is Cahill's estimate of what vibrations alone would carry in the same solid fully disordered, at high temperature, and isn't the crystal's.", "An elastically stable crystal can still have unstable vibrations.", "With 4f held in the core, any softening from those electrons' order or their response to a strain is left out. In our tests on 19 such crystals of trivalent lanthanides, eight of them elements, the bulk modulus was typically 4% from the measured one.", "The values leave out spin–orbit coupling.", "The remaining notes are on the crystal's structure and ground state.", "Sm is calculated as trivalent, with its 4f electrons held in the core, so their moment and levels are left out. Its PAW file is pslibrary's, regenerated with an added f projector that was set by agreement with VASP.", "Sm's empty 4f level may really lie below the conduction band, and narrow the gap.", "The gap in r²SCAN is usually too narrow, unless a real 4f level lies inside it.", "The ground state's values with spin–orbit coupling are our DFT code's without it, plus the changes that VASP finds in r²SCAN, since our DFT code can't add it with our PAW files that hold 4f electrons in the core."], "caution": "The crystal's structure or ground state is in some doubt; see the notes after the results.", "structure": {"cell": {"a": 5.859, "b": 5.948, "c": 10.159, "beta": 124.89}, "sites": [["Sr", "4e", 0.2602, 0.0388, 0.7503], ["Sm", "2a", 0, 0, 0], ["Sb", "2d", 0.5, 0, 0.5], ["O", "4e", 0.1845, 0.0268, 0.2691], ["O", "4e", 0.2714, 0.6933, 0.0429], ["O", "4e", 0.3582, 0.2276, 0.0473]], "relaxed_in": "r²SCAN", "starting_structure": "a calculated one from the Materials Project"}, "values": {"bulk_modulus_GPa": 141, "shear_modulus_GPa": 71.6, "young_modulus_GPa": 184, "poisson_ratio": 0.28, "elastically_stable": true, "elastic_constants_GPa": {"C11": 223, "C12": 117, "C13": 83.3, "C22": 230, "C23": 76.8, "C33": 259, "C44": 71.7, "C55": 62.2, "C66": 87.6, "C15": -0.9, "C25": 8.3, "C35": -9.8, "C46": 7.8}, "density_g_per_cm3": 6.21, "hydrostatic_bulk_modulus_GPa": 141, "bulk_modulus_bounds_GPa": [141, 141], "shear_modulus_bounds_GPa": [69.9, 73.3], "universal_anisotropy_index": 0.24, "bulk_over_shear_modulus": 1.96, "young_moduli_along_x_y_z_GPa": [156, 162, 219], "linear_compressibilities_along_x_y_z_per_TPa": [2.35, 2.35, 2.41], "longitudinal_sound_speed_km_per_s": 6.16, "transverse_sound_speed_km_per_s": 3.39, "mean_sound_speed_km_per_s": 3.78, "debye_temperature_K": 462, "minimum_lattice_thermal_conductivity_W_per_m_K": 1.2}, "measured": ["Measured on Sr2SmSbO6 (tetragonal): density 6.26 g/cm³."], "ground_state": {"method": "r²SCAN", "program": "our DFT code", "energy_above_hull_meV_per_atom": 0, "magnetic_order_without_4f_moments": "none"}, "notes_on_the_results": {"notes": ["The remaining notes are on the crystal's structure and ground state.", "Learned potentials relaxed some other structures of this formula and put them higher, and DFT didn't calculate them, so one may still be lower."]}, "run_times": {"this_property": ["Our DFT code, r²SCAN relaxation in a fixed cell for the elastic constants, 9 runs (20 atoms, 72 k-points): from 10 s (1 step) to 29 s (4 steps) on 16 vCPUs (AMD EPYC), summing to 2.9 min."]}}